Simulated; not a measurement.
{"formula": "Cu2ZnSnSe4", "space_group": "I-42m", "property": "the optical frequencies, with the atoms that move in each", "method": {"name": "lattice dynamics at Γ, starting from the crystal as relaxed in revPBE", "program": "our DFT code", "run_in": "revPBE", "as_run": ["Our DFT code calculated the vibrations at Γ by perturbation theory in revPBE, for the relaxed crystal."], "in_general": "The harmonic frequencies at the zone centre of the primitive cell are calculated in the ground state's own method and magnetic order, for a metal or an insulator. They leave out the longitudinal shift, anharmonicity and the rest of the zone, so they can't show that a crystal is stable. Against 15 or more crystals' measurements, r²SCAN's and HSE06's highest frequency was typically 2 or 3% off, more if soft. Our DFT code gives the force constants, or VASP the forces on displaced atoms, from which our own scripts take them. The scripts impose the crystal's symmetry and the acoustic sum rule, and find the modes."}, "notes": ["Our DFT code calculated the vibrations at Γ by perturbation theory in revPBE, for the relaxed crystal."], "structure": {"cell": {"a": 5.817, "c": 11.631}, "sites": [["Cu", "4d", 0, 0.5, 0.25], ["Zn", "2a", 0, 0, 0], ["Sn", "2b", 0, 0, 0.5], ["Se", "8i", 0.2416, 0.2416, 0.1347]], "relaxed_in": "revPBE", "starting_structure": "a calculated one from the Materials Project"}, "values": {"lowest_optical_vibration_at_Γ_in_cm⁻¹": 58, "highest_vibration_at_Γ_without_the_longitudinal_shift_in_cm⁻¹": 208}, "notes_on_the_results": {"notes": ["Optical vibrations at Γ in cm⁻¹, each with the element that has the largest share of its kinetic energy: 58 (×2, 36% Cu), 60 (77% Cu), 75 (35% Zn), 80 (×2, 36% Cu), 132 (79% Cu), 137 (×2, 59% Cu), 157 (100% Se), 158 (100% Se), 162 (×2, 50% Se), 168 (100% Se), 172 (×2, 66% Se), 181 (77% Se), 194 (55% Se), 196 (×2, 59% Se), 208 (51% Se).", "Each element's frequency in cm⁻¹, if one of its atoms moved in every primitive cell, all in step, with the other atoms held, as a root mean square over sites and directions: Cu 115, Zn 134, Sn 141 and Se 150. The root mean square of all the frequencies at Γ, with the three acoustic ones as zero, is 139 cm⁻¹."], "on_the_method": {"caveats": ["This is the stannite ordering. Neutron studies find the kesterite ordering, with Cu and Zn partly mixed."]}}, "run_times": {"this_calculation": ["Our DFT code, revPBE DFPT Γ-point phonons with their ground state (8 atoms, 432 k-points): 2.4 min on 16 vCPUs (AMD EPYC)."]}}